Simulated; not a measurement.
{"material": "amorphous SiO₂/largely crystalline HfO₂ with an oxide layer of 75% Sr and 25% V", "family": "dipole layers between amorphous silica and largely crystalline hafnia", "design": {"dopant": "V", "codopant": "Sr", "share": 75}, "added_cations_1e14_per_cm2": {"Sr": 5.44, "V": 1.81}, "method": "Learned potentials made this structure. NEP89 quenched the two films, and PET-MAD relaxed them, and then, with every mass set to 25 u, melted the middle of the stack at 5000 K, held it at 3200 K for 4.5 ps, cooled it to 1400 K in 9 ps and then to 100 K, and relaxed it. r²SCAN at 500 eV (PAW, Γ point, dipole correction) then relaxed it for up to 12 steps, towards 0.12 eV/Å. Atoms tagged 0 stayed where the potentials put them, and those tagged 2 moved as one body. The undoped stacks' and crystalline oxides' values were calculated beforehand in the DFT code, with the same PAW files. A threshold shift is the vacuum step of a blank, which is the same stack with a layer of HfO₂, less this stack's.", "check_against_measurements": "This method missed its check: for six elements, differences between mean shifts were 0.32 V off, where 0.25 was allowed and predicting no change gives 0.44. That supports a large change's direction, and not its size. The other quantities are unchecked. Measured with Sr alone, in other stacks: the most negative of five caps of unknown dose (Kirsch et al., Applied Physics Letters, 2008), whose shifts were 0.25 to 0.6 V in size (Sivasubramani et al., VLSI Symposium 2007). No measured shift was compared for V.", "limits": "There is no silicon channel, gate metal or fixed charge, and the layer was put at the interface by hand. The potentials have no explicit long-range electrostatics. PET-MAD's energies favour large dipoles more than r²SCAN's do, so it probably exaggerates differences between layers. The slab's free faces can set its gap. The melt's height is fixed by an assumed volume for each oxide, which the added thickness mostly repeats.", "note": "This is one small glass. Its step scatters from glass to glass by 0.6 to 1.2 V, depending on the layer, so only the mean of many is a prediction. A state's shares are as the DFT code divides it among the atoms, and another division would give other shares.", "zero_of_the_shifts": "The blank only adds HfO₂ to HfO₂, which should shift nothing, yet its vacuum step lies 0.26 ± 0.05 V from that of the stack with no layer, for an unknown cause. So the zero of these shifts is unsure by about that much, and those from the blank were mostly more negative than the measured ones.", "threshold_shift_of_all_cells_V": {"mean": -0.966, "standard_error": 0.083, "cells": 128, "mean_from_the_stack_with_no_layer": -0.702}, "r2SCAN": {"vacuum_step_hafnia_less_silica_eV": 2.913, "slab_gap_eV": 1.107, "highest_filled_state_shares": {"Si": 0.0, "O": 0.95, "Hf": 0.05, "Sr": 0.0, "V": 0.0}, "lowest_empty_state_shares": {"Si": 0.01, "O": 0.26, "Hf": 0.01, "Sr": 0.0, "V": 0.71}, "threshold_shift_V": -3.31, "largest_force_left_eV_per_angstrom": 2.403, "dopants": {"Sr": {"effective_coordination_number": 5.5, "oxygen_bond_angstrom": 2.562, "share_of_its_oxygens_on_Si": 0.44, "share_of_its_oxygens_on_Hf": 0.59}, "V": {"effective_coordination_number": 3.54, "oxygen_bond_angstrom": 1.704, "share_of_its_oxygens_on_Si": 0.38, "share_of_its_oxygens_on_Hf": 0.25}}, "Si_O_Si_bridges": 43, "oxygens_on_one_Si": 11, "O_O_bonds": 0}, "structure_from_the_learned_potentials": {"cell_angstrom": [10.5, 10.5, 30.0], "elements": "Si O O Si Si Si Si O O Si Si O Si O O O O O O Si O O Si O O O O Si O Si O Si O O O O O O Si O O O Si O Si O Si Si O Si O Si Si O O Si O O O O O O O Si O Si O O O O O O O O O O Hf O O O O O O Hf Hf O Hf Hf Hf Hf O Hf O O Hf Hf Hf O O O O O O Hf Hf O O O O O O O Hf O O Hf O O O O O Hf O Hf O O O O O O O Hf O Hf O Hf Hf O O O Hf O Hf Hf O Sr O O O O Sr Sr O O O Sr Sr O V Sr O O V", "tags": "1110011111001010100011011001101010001010101110000111001010011011011101011112112112111111121112112111212211211121221112212111221212211211211122111111111111111111111", "positions_angstrom": [[0.001, 0.784, 12.947], [5.892, 0.324, 11.232], [4.332, 9.654, 9.628], [3.596, 3.694, 6.468], [5.059, 10.08, 8.288], [7.669, 4.506, 12.137], [3.679, 6.081, 11.08], [9.48, 10.31, 12.041], [0.066, 2.208, 12.164], [1.192, 1.399, 17.087], [6.963, 6.134, 8.056], [6.933, 4.547, 8.346], [9.878, 9.28, 10.828], [4.485, 0.013, 5.078], [6.33, 8.424, 11.635], [4.47, 0.942, 7.592], [1.793, 2.059, 15.711], [0.477, 1.61, 7.735], [4.698, 9.013, 7.141], [1.615, 8.083, 6.927], [6.303, 4.139, 12.893], [10.352, 5.923, 9.154], [4.222, 6.594, 6.421], [0.176, 4.63, 11.286], [7.919, 3.713, 10.705], [10.227, 4.294, 7.078], [6.672, 10.283, 8.455], [4.916, 9.138, 11.127], [4.224, 3.976, 14.709], [5.058, 1.201, 6.075], [8.948, 4.08, 13.075], [3.952, 9.093, 5.677], [10.099, 10.386, 9.582], [4.401, 7.62, 5.141], [2.312, 8.982, 5.718], [0.42, 6.954, 6.855], [4.114, 7.635, 10.916], [8.428, 6.353, 7.353], [4.379, 3.365, 9.565], [5.656, 6.439, 7.164], [0.742, 8.564, 11.172], [4.059, 3.789, 8.016], [4.584, 1.199, 11.598], [4.412, 4.784, 10.372], [7.261, 3.282, 9.288], [4.502, 2.638, 5.624], [7.608, 0.792, 7.556], [0.862, 3.185, 7.552], [8.03, 2.126, 8.427], [7.362, 7.396, 10.877], [1.416, 9.514, 15.124], [0.947, 5.044, 9.953], [9.959, 5.845, 7.594], [2.048, 3.235, 6.452], [8.675, 8.268, 10.563], [10.395, 0.1, 7.989], [6.778, 6.964, 9.435], [1.39, 3.783, 8.979], [3.802, 5.15, 5.82], [3.658, 2.045, 10.425], [1.536, 0.276, 12.86], [8.996, 0.065, 7.127], [1.08, 4.276, 13.684], [5.397, 3.176, 13.932], [0.916, 9.347, 7.728], [0.015, 3.755, 12.643], [5.824, 2.662, 9.641], [3.821, 10.162, 11.999], [6.688, 1.162, 6.24], [2.168, 5.965, 10.465], [2.917, 7.122, 7.336], [7.703, 6.112, 11.797], [4.43, 9.92, 18.726], [3.915, 2.715, 20.474], [0.935, 8.205, 20.277], [6.742, 0.262, 24.922], [6.51, 6.088, 16.988], [6.391, 1.705, 20.083], [8.672, 6.039, 23.282], [1.999, 0.166, 17.754], [0.533, 6.602, 17.903], [9.936, 3.998, 22.54], [0.347, 4.591, 16.219], [4.424, 3.951, 18.696], [9.682, 9.589, 15.744], [9.108, 4.214, 18.063], [3.126, 0.957, 19.29], [5.244, 6.459, 20.508], [0.169, 2.31, 21.422], [5.27, 5.839, 23.791], [6.125, 4.381, 20.032], [5.555, 2.314, 21.894], [2.851, 4.583, 17.454], [3.582, 9.43, 23.75], [5.936, 10.073, 20.131], [10.334, 5.9, 21.972], [7.608, 7.617, 22.576], [4.014, 0.128, 21.003], [2.515, 6.154, 15.124], [7.668, 1.874, 17.681], [6.654, 4.84, 24.766], [9.954, 7.639, 15.036], [0.374, 7.54, 23.046], [5.502, 9.881, 23.731], [9.579, 6.216, 16.408], [6.401, 8.247, 20.877], [7.416, 2.705, 22.832], [6.35, 5.996, 22.113], [1.162, 2.56, 18.2], [1.206, 3.786, 20.401], [1.994, 2.502, 22.666], [3.774, 7.48, 21.476], [2.746, 0.574, 22.494], [6.068, 7.91, 23.902], [6.157, 4.225, 17.514], [9.809, 7.719, 19.28], [3.575, 5.278, 20.054], [6.387, 0.294, 22.114], [4.628, 4.126, 22.768], [9.059, 7.544, 21.192], [3.516, 6.57, 24.294], [2.837, 4.091, 21.693], [7.792, 9.787, 15.482], [8.915, 0.397, 18.6], [8.551, 9.296, 23.193], [9.895, 0.83, 22.637], [7.932, 5.406, 15.636], [8.907, 2.426, 24.871], [8.195, 6.874, 17.787], [1.843, 5.665, 22.259], [4.462, 1.316, 23.318], [7.606, 3.233, 19.118], [5.23, 6.72, 15.335], [8.184, 0.955, 23.752], [7.172, 9.98, 18.574], [10.219, 9.284, 21.955], [8.308, 4.082, 23.967], [9.194, 2.141, 19.943], [1.535, 0.917, 20.683], [9.388, 9.82, 20.168], [2.466, 7.698, 23.049], [1.461, 9.629, 22.798], [2.231, 4.003, 15.64], [0.535, 4.518, 18.576], [3.733, 5.807, 12.67], [0.911, 6.921, 13.196], [10.116, 0.953, 16.847], [6.432, 2.224, 14.715], [9.731, 9.107, 17.664], [4.636, 2.156, 12.843], [5.715, 0.557, 16.826], [7.291, 0.25, 13.431], [3.326, 8.162, 13.74], [3.88, 0.078, 14.873], [4.157, 2.114, 17.977], [2.764, 7.828, 18.789], [2.034, 0.005, 10.359], [5.249, 6.737, 18.47], [3.896, 6.57, 14.315], [8.685, 3.003, 15.81], [10.04, 5.692, 19.99], [9.689, 0.824, 14.304], [2.673, 9.842, 14.094]]}, "structure_after_r2SCAN": {"cell_angstrom": [10.5, 10.5, 30.0], "elements": "Si O O Si Si Si Si O O Si Si O Si O O O O O O Si O O Si O O O O Si O Si O Si O O O O O O Si O O O Si O Si O Si Si O Si O Si Si O O Si O O O O O O O Si O Si O O O O O O O O O O Hf O O O O O O Hf Hf O Hf Hf Hf Hf O Hf O O Hf Hf Hf O O O O O O Hf Hf O O O O O O O Hf O O Hf O O O O O Hf O Hf O O O O O O O Hf O Hf O Hf Hf O O O Hf O Hf Hf O Sr O O O O Sr Sr O O O Sr Sr O V Sr O O V", "tags": "1110011111001010100011011001101010001010101110000111001010011011011101011112112112111111121112112111212211211121221112212111221212211211211122111111111111111111111", "positions_angstrom": [[-0.138, 0.699, 13.048], [5.864, 0.407, 11.236], [4.332, 9.652, 9.62], [3.596, 3.694, 6.468], [5.059, 10.08, 8.288], [7.769, 4.615, 11.995], [3.49, 6.163, 11.035], [9.312, 10.39, 11.995], [0.005, 2.187, 12.404], [0.603, 1.538, 17.129], [6.963, 6.134, 8.056], [6.933, 4.547, 8.346], [9.716, 9.334, 10.826], [4.485, 0.013, 5.078], [6.279, 8.432, 11.654], [4.47, 0.942, 7.592], [1.256, 2.036, 15.706], [0.477, 1.61, 7.735], [4.698, 9.013, 7.141], [1.615, 8.083, 6.927], [6.34, 4.236, 12.608], [10.22, 5.812, 9.189], [4.222, 6.594, 6.421], [0.492, 4.554, 11.398], [8.073, 3.784, 10.604], [10.227, 4.294, 7.078], [6.672, 10.283, 8.455], [4.89, 9.185, 11.16], [4.408, 4.449, 14.422], [5.058, 1.201, 6.075], [8.976, 4.264, 13.011], [3.952, 9.093, 5.677], [10.115, 10.402, 9.576], [4.401, 7.62, 5.141], [2.312, 8.982, 5.718], [0.42, 6.954, 6.855], [4.046, 7.703, 10.955], [8.428, 6.353, 7.353], [4.342, 3.414, 9.601], [5.656, 6.439, 7.164], [0.47, 8.465, 11.225], [4.059, 3.789, 8.016], [4.524, 1.258, 11.575], [4.3, 4.841, 10.387], [7.274, 3.296, 9.285], [4.502, 2.638, 5.624], [7.608, 0.792, 7.556], [0.862, 3.185, 7.552], [8.03, 2.126, 8.427], [7.301, 7.479, 10.809], [1.09, 9.302, 15.344], [0.946, 5.05, 9.949], [9.959, 5.845, 7.594], [2.048, 3.235, 6.452], [8.489, 8.442, 10.372], [10.395, 0.1, 7.989], [6.695, 6.976, 9.403], [1.39, 3.783, 8.979], [3.802, 5.15, 5.82], [3.623, 2.059, 10.37], [1.337, 0.034, 12.965], [8.996, 0.065, 7.127], [0.951, 4.251, 13.948], [5.429, 3.386, 13.693], [0.916, 9.347, 7.728], [0.046, 3.758, 12.765], [5.825, 2.764, 9.722], [3.804, 10.231, 12.009], [6.688, 1.162, 6.24], [2.146, 6.141, 10.079], [2.917, 7.122, 7.336], [7.793, 6.224, 11.69], [3.815, 10.124, 18.909], [3.3, 2.892, 20.653], [0.298, 8.366, 20.462], [6.085, 0.422, 25.111], [5.852, 6.229, 17.212], [5.781, 1.9, 20.253], [8.015, 6.198, 23.471], [1.324, 0.415, 18.024], [-0.125, 6.761, 18.114], [9.279, 4.158, 22.729], [-0.341, 4.902, 16.2], [3.798, 4.157, 18.912], [9.204, 9.701, 15.918], [8.497, 4.427, 18.213], [2.551, 1.146, 19.51], [4.596, 6.662, 20.704], [-0.488, 2.478, 21.641], [4.613, 5.998, 23.98], [5.528, 4.608, 20.175], [4.901, 2.47, 22.11], [2.261, 4.916, 17.72], [2.926, 9.59, 23.939], [5.329, 10.258, 20.326], [9.667, 6.078, 22.212], [6.952, 7.776, 22.764], [3.42, 0.327, 21.208], [2.358, 5.908, 15.303], [7.079, 2.047, 17.829], [5.997, 5.0, 24.954], [9.346, 7.768, 15.219], [-0.283, 7.699, 23.235], [4.845, 10.041, 23.92], [8.86, 6.431, 16.633], [5.758, 8.425, 21.04], [6.759, 2.865, 23.021], [5.679, 6.17, 22.294], [0.552, 3.045, 17.818], [0.595, 3.876, 20.507], [1.337, 2.661, 22.855], [3.13, 7.672, 21.66], [2.089, 0.733, 22.683], [5.411, 8.069, 24.091], [5.508, 4.352, 17.683], [9.168, 7.918, 19.504], [2.953, 5.445, 20.295], [5.73, 0.454, 22.303], [3.971, 4.285, 22.957], [8.41, 7.733, 21.393], [2.859, 6.73, 24.482], [2.197, 4.263, 21.894], [7.346, 9.98, 15.641], [8.296, 0.541, 18.751], [7.894, 9.456, 23.382], [9.238, 0.99, 22.826], [7.303, 5.546, 15.834], [8.25, 2.585, 25.06], [7.505, 7.063, 18.019], [1.186, 5.824, 22.448], [3.806, 1.476, 23.507], [6.965, 3.396, 19.278], [4.855, 6.798, 15.384], [7.527, 1.114, 23.941], [6.548, 10.156, 18.742], [9.554, 9.46, 22.169], [7.651, 4.241, 24.156], [8.62, 2.325, 20.061], [0.922, 1.118, 20.833], [8.739, 9.997, 20.349], [1.809, 7.857, 23.238], [0.804, 9.788, 22.987], [1.383, 4.049, 16.125], [-0.139, 4.787, 18.858], [3.209, 5.825, 12.57], [0.636, 6.974, 13.706], [9.529, 1.095, 16.968], [6.327, 2.439, 14.598], [9.141, 9.256, 17.856], [4.553, 2.317, 12.757], [5.117, 0.729, 17.008], [7.079, 0.318, 13.525], [2.88, 8.019, 13.79], [3.641, -0.141, 15.045], [3.46, 2.341, 18.115], [2.122, 8.006, 18.933], [1.986, -0.394, 10.522], [4.566, 6.877, 18.624], [3.724, 6.045, 14.398], [8.188, 3.183, 16.041], [9.351, 5.863, 20.229], [9.46, 0.635, 14.351], [2.384, 9.592, 14.323]]}, "run_times": ["melt and quench of 2 cells with the learned potential PET-MAD, 64 runs (163 atoms): 2,560 to 5,248 s each on 4 vCPUs (AMD EPYC, Intel Xeon).", "r²SCAN relaxation, 128 runs (163 atoms): 107 to 1,574 s each on 16 vCPUs (AMD EPYC, Intel Xeon).", "HSE06 single point, 4 runs (163 atoms): 439 to 1,027 s each on 16 vCPUs (AMD EPYC, Intel Xeon)."]}